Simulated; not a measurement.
{"formula": "TlBa4Bi3O12", "space_group": "C2/m", "property": "electric field gradients and quadrupole couplings", "method": {"name": "r²SCAN", "program": "dft", "known_error": "In our tests on 74 crystals, 83 quadrupole couplings of various elements lay typically 10% from the measured ones, and within 25% four times in five, though small ones can be far off."}, "notes": ["The gradients are for atoms at rest. Vzz is the tensor's principal value of largest size. A coupling is the size of eQVzz/h, for the isotope's tabulated quadrupole moment Q (Stone, IAEA, INDC(NDS)-0833, 2021, and for Bi arXiv:2503.19488). A site's number counts its element's sites in the structure's order. The gradients are calculated with harder PAW data than usual, which can change the gradients at elements other than Bi by about a tenth.", "Spin–orbit coupling is left out, which can move the gradients at and beside Tl and Bi. In our tests it moved some heavy elements' by next to nothing, and Bi's in Bi₂Se₃ by over half."], "caution": "Some of these results are doubtful; see the notes after them.", "structure": {"cell": {"a": 10.605, "b": 6.104, "c": 10.578, "beta": 108.87}, "sites": [["Tl", "2a", 0, 0, 0], ["Ba", "4i", 0.1256, 0, 0.3716], ["Ba", "4i", 0.3709, 0, 0.1186], ["Bi", "2d", 0, 0.5, 0.5], ["Bi", "4i", 0.2505, 0, 0.7512], ["O", "4i", 0.0977, 0, 0.84], ["O", "4i", 0.4031, 0, 0.6605], ["O", "8j", 0.145, 0.2429, 0.6117], ["O", "8j", 0.147, 0.254, 0.1133]], "relaxed_in": "r²SCAN", "starting_structure": "a guess, made by putting other elements into another crystal's structure, and relaxing or resizing it with learned potentials"}, "values": {"sites": {"Tl": {"Vzz_1e21_V_per_m2": 2.69, "asymmetry": 0.88}, "Ba1": {"Vzz_1e21_V_per_m2": -5.97, "asymmetry": 0.4, "isotope": "137Ba", "quadrupole_coupling_size_MHz": 34.1, "highest_NQR_line_MHz": 17.5}, "Ba2": {"Vzz_1e21_V_per_m2": -3.89, "asymmetry": 0.91, "isotope": "137Ba", "quadrupole_coupling_size_MHz": 22.2, "highest_NQR_line_MHz": 12.5}, "Bi1": {"Vzz_1e21_V_per_m2": -1.33, "asymmetry": 0.81, "Vzz_axis": "at 36° to its shortest bond (to O)", "isotope": "209Bi", "quadrupole_coupling_size_MHz": 13.6, "highest_NQR_line_MHz": 2.14}, "Bi2": {"Vzz_1e21_V_per_m2": -1.02, "asymmetry": 0.57, "Vzz_axis": "at 42° to its shortest bond (to O)", "isotope": "209Bi", "quadrupole_coupling_size_MHz": 10.4, "highest_NQR_line_MHz": 1.69}, "O1": {"Vzz_1e21_V_per_m2": 13.0, "asymmetry": 0.0, "isotope": "17O", "quadrupole_coupling_size_MHz": 8.02, "highest_NQR_line_MHz": 2.41}, "O2": {"Vzz_1e21_V_per_m2": 11.8, "asymmetry": 0.04, "isotope": "17O", "quadrupole_coupling_size_MHz": 7.29, "highest_NQR_line_MHz": 2.19}, "O3": {"Vzz_1e21_V_per_m2": 11.9, "asymmetry": 0.01, "isotope": "17O", "quadrupole_coupling_size_MHz": 7.38, "highest_NQR_line_MHz": 2.21}, "O4": {"Vzz_1e21_V_per_m2": 13.1, "asymmetry": 0.02, "isotope": "17O", "quadrupole_coupling_size_MHz": 8.1, "highest_NQR_line_MHz": 2.43}}}, "ground_state": {"method": "r²SCAN", "program": "dft", "energy_above_hull_meV_per_atom": 0, "magnetic_order": "none"}, "notes_on_the_results": {"notes": ["At Bi2, a coarser mesh of k-points changes the gradient by 7%.", "By Löwdin's projections, Bi1's p orbital along the axis of Vzz holds 0.54 electrons, and the two across it 0.54 each on average; Bi2's p orbital along the axis of Vzz holds 0.57 electrons, and the two across it 0.57 each on average. These counts move charge from anions to cations, so they compare only between sites with like neighbours, and to about 0.03 electron. In our tests an imbalance of under 0.2 electron followed the gradient poorly.", "At Tl, Ba1, Ba2, O1, O2, O3 and O4, a coarser mesh of k-points may change the gradient by up to a quarter, or by 0.04 × 10²¹ V/m² where it is small.", "Where the asymmetry is near 1, Vzz's sign and axis say little.", "The remaining notes are on the crystal's structure and ground state.", "By the formula's charges, its Bi has a partly filled s shell, so in the real crystal those ions may split into two valences and open a gap. In our tests BaBiO₃, SrBiO₃ and BiO₂ were metals with one Bi site, but had gaps in lower forms with two."]}, "run_times": {"this_property": ["r²SCAN single point with electric field gradients, 2 runs (20 atoms, 800 eV cutoff): 76 s (576 k-points) and 82 s (256 k-points) on 16 vCPUs.", "r²SCAN single point (20 atoms, 256 k-points): 15 s on 16 vCPUs (AMD EPYC).", "Together these used 46 vCPU-minutes."]}}